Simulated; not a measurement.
{"formula": "LiBr", "space_group": "Fm-3m", "property": "an insulator's quasiparticle gap, as photoemission measures it", "method": {"name": "G₀W₀, starting from the crystal as relaxed in r²SCAN", "program": "dft", "settings": {"start": "HSE06"}, "as_run": ["G₀W₀ from HSE06, by the DFT code, on the structure that r²SCAN relaxed in the DFT code, with the screening's full dependence on frequency and without spin–orbit coupling or phonons."], "by_quantity": ["band gap, least direct gap: G₀W₀ from HSE06"], "in_general": "One step of many-body perturbation theory corrects a starting functional's band edges for screened exchange and correlation. Excitons, phonons and spin–orbit coupling, which usually lower absorption edges, are left out. Started from r²SCAN it averaged 0.1 eV above 24 simple solids' measured gaps, and started from HSE06 0.3, scattering by 0.2. From r²SCAN, shallow filled d levels left gaps too narrow, by 1.4 eV in CuCl and 0.5 in ZnO, probably partly because our basis is incomplete. The DFT code calculates the quasiparticle levels. Our own scripts extrapolate them in plane waves and k-points, interpolate the corrections onto the crystal's denser bands, and for heavy atoms may estimate spin–orbit coupling from its effect in r²SCAN."}, "notes": ["G₀W₀ from HSE06, by the DFT code, on the structure that r²SCAN relaxed in the DFT code, with the screening's full dependence on frequency and without spin–orbit coupling or phonons."], "caution": "Some of these results are doubtful; see the notes after them.", "values": {"band_gap_by_G₀W₀_from_HSE06_in_eV": 7.89, "least_direct_gap_by_G₀W₀_from_HSE06_in_eV": 7.89, "excess_of_the_least_direct_gap_over_the_band_gap_by_G₀W₀_from_HSE06_in_eV": 0}, "structure": {"cell": {"a": 5.481}, "sites": [["Li", "4a", 0, 0, 0], ["Br", "4b", 0.5, 0.5, 0.5]], "relaxed_in": "r²SCAN", "starting_structure": "a measured one from the Crystallography Open Database"}, "notes_on_the_results": {"notes": ["Band gap by G₀W₀: 7.89 eV, direct, at Γ. Other k-points, in another valley or along a flat band, lie so near an edge in energy that whether the gap is direct is too close to tell. Taken at face value, the valence band is about as high at a point near k = (0.18, 0.18, 0) as at Γ. Here k is in the reciprocal axes of the conventional cell.", "In HSE06, G₀W₀'s two edge states lie 6.21 eV apart. With bare exact exchange in place of HSE06's exchange and correlation they would lie 12.9 eV apart, so screening takes back 5.0 eV. The quasiparticles' weights Z are 0.83 at the top and 0.86 at the bottom.", "Convergence: 128 k-points, with the screening and the empty bands cut off at 100 eV, give an unconverged 7.65 eV. Extrapolating the mesh, from 64 and 128 points, changes that by 0.00 eV. Extrapolating the basis, by runs with harder PAW files and cutoffs of up to 600 eV on a coarser mesh, from r²SCAN, changes it by +0.24 eV. The numerical error is about ±0.06 eV, mostly from the basis.", "Spin–orbit coupling narrows r²SCAN's gap by 0.17 eV."], "on_the_method": {"caveats": ["The numerical error is about ±0.06 eV, mostly from the basis."], "uncertainty_of_the_calculation": {"band gap": "0.06 eV"}}}, "run_times": {"this_calculation": ["G₀W₀@HSE06 quasiparticle energies with their ground state, 2 runs (2 atoms, 98 bands, 100 eV screening cutoff): 9 s (4×4×4 k-mesh) and 16 s (128 k-points) on 4 vCPUs (Intel Xeon).", "G₀W₀@r²SCAN quasiparticle energies with their ground state, 4 runs (2 atoms, 2×2×2 k-mesh): from 3 s (98 bands, 100 eV screening cutoff) to 74 s (1,383 bands, 600 eV screening cutoff) on 4 vCPUs (Intel Xeon), summing to 1.9 min.", "r²SCAN single point with band energies, 2 runs (2 atoms, 6×6×6 k-mesh): 1 s (bands at 9 k-points) and 2 s (bands at 1 k-point) on 4 vCPUs (Intel Xeon).", "r²SCAN+SOC single point with band energies (2 atoms, 6×6×6 k-mesh, with a search for the band edges over many further k-points): 3 s on 4 vCPUs (Intel Xeon).", "Together these used 9.7 vCPU-minutes."]}}